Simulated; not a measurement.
{"formula": "Sc5MgZr2", "space_group": "P-1", "property": "magnetic ground state among collinear orders", "method": {"name": "r²SCAN", "program": "dft", "known_error": "On metals with no moment on V to Ni or in an f shell in our tests, it told rightly whether a magnet has a net moment or is an antiferromagnet in 4 of 7, gave moments to 7 of 18 that have no magnetic order, and made weak magnets' moments several times too large. Its competing phases and elements may have used any of our builds. Put on one zero, their energies agreed within 0.13 meV per atom in nine of ten, but about one magnetic run in fifty ended in another state."}, "notes": ["The moments are spins alone, and a site's is that within a sphere whose radius is about 0.4 of its atom's shortest bond.", "A label such as Sc2 counts that element's sites, in the structure's order."], "caution": "Some of these results are doubtful; see the notes after them.", "values": {"magnetic_order": "antiferromagnetic", "kind_of_order_is_decided_in_this_method": true, "net_moment_μB_per_formula_unit": 0.0, "site_moments_μB": {"Sc2": [0.07, -0.07], "Sc3": [0.06, -0.06], "Sc4": [0.03, -0.03], "Zr1": [0.34, -0.34], "Zr2": [0.05, -0.05]}, "list_of_orders": [{"order": "the ground state's order (spins opposed in none of the Zr1–Zr1 pairs at 3.20 Å, all at 5.11 Å and all at 5.18 Å)", "energy_meV_per_magnetic_atom": -5.9}, {"order": "spins opposed in all of the Zr2–Zr2 pairs at 3.20 Å and half at 5.51 Å", "energy_meV_per_magnetic_atom": -5.8}, {"order": "spins opposed in none of the Zr1–Zr1 pairs at 3.20 Å, all at 5.11 Å and none at 5.18 Å", "energy_meV_per_magnetic_atom": -5.5}, {"order": "spins opposed in all of the Zr1–Zr1 pairs at 3.20 Å, all of the Zr2–Zr2 pairs at 3.20 Å, all of the Zr1–Zr1 pairs at 5.11 Å, all at 5.18 Å and all of the Zr2–Zr2 pairs at 5.51 Å", "energy_meV_per_magnetic_atom": -4.3}, {"order": "parallel spins", "energy_meV_per_magnetic_atom": 0}]}, "structure": {"cell": {"a": 3.198, "b": 10.063, "c": 12.036, "alpha": 88.01, "beta": 87.7, "gamma": 84.91}, "sites": [["Sc", "2i", -0.0037, 0.0191, 0.3738], ["Sc", "2i", 0.2072, 0.7369, 0.2418], ["Sc", "2i", 0.2172, 0.5174, 0.6124], ["Sc", "2i", 0.2606, 0.5146, 0.8857], ["Sc", "2i", 0.2619, 0.9938, 0.8843], ["Mg", "2i", 0.3482, 0.2589, 0.2537], ["Zr", "2i", 0.2516, 0.2486, 0.9969], ["Zr", "2i", 0.394, 0.2299, 0.5211]], "relaxed_in": "r²SCAN", "starting_structure": "a calculated one from the Alexandria database"}, "ground_state": {"method": "r²SCAN", "program": "dft", "energy_above_hull_meV_per_atom": 93}, "notes_on_the_results": {"notes": ["By their coarse meshes of k-points, the list's energies can be several meV off.", "Spins are parallel out to 3.20 Å, and opposed in all of the Zr1–Zr1 pairs at 5.11 Å and in all at 5.17 Å. The spins form alternating (010) layers, 5.0 Å apart. DFT often gives a metal weak moments that the real one lacks, so this one's may not be real.", "This is the lowest state found from 19 collinear starts. The list's distances and energies, per magnetic atom, are from rougher runs with fewer k-points, on the structure relaxed from parallel spins. With the two compared states relaxed and with the full k-points, this state lies 9.0 meV per magnetic atom below parallel spins. The list leaves out further states, from −4.9 up. The atoms that count as magnetic here are half of the Zr."]}}